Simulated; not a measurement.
{"material": "PdBi₂ on SiGe(110)", "family": "metallic compounds on silicon and germanium", "design": {"semiconductor": "SiGe", "face": "(110)", "contact": "PdBi2"}, "name": "PdBi₂ on SiGe(110)", "semiconductor": "SiGe", "semiconductor_face": "(110)", "contact": "PdBi2", "contact_structure": "relaxed from COD 9012855", "contact_space_group": "C2/m", "spin": "none, so any magnetic order is left out", "terminating_element": null, "segregated_element": null, "method": "Periodic cells of alternating semiconductor and contact, each with two interfaces and its own orientation of the contact, which takes the strain. The learned potential PET-MAD chose each cell's endings and arrangement. Our DFT code then relaxed all but the semiconductor's middle in r²SCAN (PAW, 480 eV). A barrier joins r²SCAN's Fermi level to the bulk's HSE06 band edges through the electrostatic potential in that middle, with spin–orbit coupling in the valence edge. It and the interface energy are means of the cell's two interfaces. The interface energy is against the bulk semiconductor and the strained contact, whose strain energy is the learned potential's, at the chemical potentials given, which are in the middle of any range that is left free, and against the pure element for any added atoms. That with no reservoir has each cell at the potentials that favour it least, of those that the two crystals allow. A relaxation has settled once its forces are under 0.12 eV/Å and the next step promises under 0.03 eV, or once they are under 0.35 eV/Å and two steps have gained under 0.03 eV.", "check_against_measurements": {"summary": "This method failed its comparison with measurements on such contacts. Against published barriers of 12 compound contacts on Si and Ge, half of them sputtered nitrides and most with one reading, it was 0.30 eV off (root mean square). The difference between two contacts was 0.36 eV off, which is worse than the 0.26 eV of predicting none, and had the right sign in only 7 of 18 pairs that differ by 0.2 eV or more. Three of the nitrides, including the worst miss, had an amorphous layer at the interface, which the calculation lacks, but it fails without them too. SiGe and interface energies are unchecked. So these values are this method's, and aren't known to be a real contact's.", "properties": {}}, "notes": ["every interface is clean and at 0 K; the search lets the outer 3 to 4 Å of each crystal mix, which for a reactive metal can take up most or all of the contact, as that may be only 11 Å thick", "the search is short and can miss the lowest arrangement, and the barriers have no image lowering or band bending", "the k-mesh is shifted to leave out the zone's centre, so states at a band's very edge aren't sampled; a negative barrier means that the Fermi level lies in the band, and its size is rough", "VASP supplied the band edges' small steps from the k-mesh to the true extrema, and the spin–orbit shift", "SiGe is an ordered crystal, which stands for the alloy with equal parts"], "caution": "Some of these results are doubtful; see the notes after them.", "electron_barrier_eV": 0.76, "hole_barrier_eV": 0.28, "hse06_band_gap_eV": 1.03, "interface_energy_J_per_m2": 0.56, "interface_energy_with_no_reservoir_J_per_m2": 0.74, "values_are": "means over the cells", "cells_without_a_result": 0, "barrier_standard_error_eV": 0.1, "barrier_standard_error_is": "from the 0.14 eV by which such a contact's cells usually scatter", "chemical_potentials_against_the_elements_eV": {"Si": 0.01, "Ge": 0.01, "Pd": -0.31, "Bi": -0.15}, "cells": [{"contact_face": "(11-1)", "contact_strains_percent": [1.5, -5.2], "area_angstrom2": 43.5, "formula": "Bi12Ge27Pd11Si26", "electron_barrier_eV": 0.76, "hole_barrier_eV": 0.28, "interface_energy_J_per_m2": 0.38, "k_mesh": [4, 4, 1], "largest_force_eV_per_angstrom": 0.108, "relaxation_settled": true, "thickest_mixed_layer_angstrom": 0.0, "contact_atoms": 23, "contact_atoms_over_3.6_angstrom_from_the_semiconductors": 12, "structure_from_the_learned_potential": {"lattice_angstrom": [[3.921, 5.545, 0.0], [-3.921, 5.545, 0.0], [-0.711, -4.654, 38.076]], "species": ["Bi", "Bi", "Bi", "Bi", "Pd", "Pd", "Pd", "Si", "Si", "Ge", "Pd", "Ge", "Ge", "Ge", "Si", "Si", "Si", "Si", "Ge", "Ge", "Si", "Si", "Ge", "Ge", "Si", "Si", "Ge", "Ge", "Si", "Si", "Ge", "Ge", "Si", "Si", "Ge", "Ge", "Si", "Si", "Ge", "Ge", "Si", "Si", "Ge", "Ge", "Si", "Si", "Ge", "Ge", "Ge", "Ge", "Si", "Si", "Si", "Si", "Ge", "Ge", "Ge", "Ge", "Si", "Si", "Ge", "Pd", "Pd", "Pd", "Bi", "Bi", "Bi", "Bi", "Pd", "Pd", "Bi", "Bi", "Bi", "Bi", "Pd", "Pd"], "cartesian_positions_angstrom": [[-1.54, 6.289, -16.132], [1.051, 4.099, -15.807], [0.428, 9.073, -14.947], [3.128, 6.823, -14.42], [0.465, 6.622, -13.487], [2.117, 4.262, -13.199], [-2.207, 5.65, -13.376], [-1.299, 7.691, -12.276], [1.68, 7.931, -11.866], [-0.224, 4.624, -12.103], [0.23, 2.243, -11.989], [0.279, 9.923, -11.76], [-1.9, 7.046, -9.871], [1.913, 6.83, -9.75], [-0.072, 5.484, -9.822], [0.067, 11.166, -9.751], [-1.934, 8.373, -7.884], [1.945, 8.28, -7.842], [-0.029, 4.125, -7.855], [0.04, 9.728, -7.82], [-3.904, 5.561, -5.867], [-0.011, 5.531, -5.894], [-1.946, 6.957, -5.912], [1.955, 6.914, -5.873], [-1.96, 8.317, -3.921], [-1.96, 2.772, -3.921], [0.0, 9.703, -3.921], [0.0, 4.158, -3.921], [0.0, 0.0, -1.96], [0.0, 5.545, -1.96], [-1.96, 6.931, -1.96], [1.96, 6.931, -1.96], [-1.96, 8.317, 0.0], [-1.96, 2.772, 0.0], [0.0, 9.703, 0.0], [0.0, 4.158, 0.0], [-3.921, 5.545, 1.96], [0.0, 5.545, 1.96], [-1.96, 6.931, 1.96], [1.96, 6.931, 1.96], [1.96, 2.772, 3.921], [-1.96, 2.772, 3.921], [0.0, 9.703, 3.921], [0.0, 4.158, 3.921], [-3.926, 5.541, 5.892], [-0.0, 5.559, 5.85], [-1.965, 6.936, 5.906], [1.962, 6.94, 5.895], [0.008, 4.155, 7.774], [-0.013, 9.706, 7.867], [1.958, 8.326, 7.871], [-1.966, 8.294, 7.909], [0.009, 5.601, 9.668], [-0.028, 11.074, 9.848], [1.966, 6.962, 9.862], [-1.98, 6.912, 9.915], [0.055, 4.019, 11.404], [-0.06, 9.709, 11.816], [1.939, 8.33, 11.882], [-1.916, 8.154, 12.022], [0.094, 5.553, 13.306], [0.094, 2.966, 13.718], [1.386, 7.43, 14.015], [-1.634, 6.97, 14.149], [3.594, 5.74, 14.128], [-1.703, 4.278, 15.414], [1.633, 3.558, 16.05], [0.481, 6.98, 16.664], [-2.252, 6.563, 17.19], [-0.364, 4.519, 17.89], [0.6, 9.709, 18.471], [-0.59, 1.842, 18.641], [-1.236, 6.797, 19.851], [1.452, 4.485, 20.067], [-1.465, 4.084, 20.566], [0.472, 2.1, 21.368]]}, "structure_relaxed_in_r2scan": {"lattice_angstrom": [[3.921, 5.545, 0.0], [-3.921, 5.545, 0.0], [-0.717, -4.634, 38.221]], "species": ["Bi", "Bi", "Bi", "Bi", "Pd", "Pd", "Pd", "Si", "Si", "Ge", "Pd", "Ge", "Ge", "Ge", "Si", "Si", "Si", "Si", "Ge", "Ge", "Si", "Si", "Ge", "Ge", "Si", "Si", "Ge", "Ge", "Si", "Si", "Ge", "Ge", "Si", "Si", "Ge", "Ge", "Si", "Si", "Ge", "Ge", "Si", "Si", "Ge", "Ge", "Si", "Si", "Ge", "Ge", "Ge", "Ge", "Si", "Si", "Si", "Si", "Ge", "Ge", "Ge", "Ge", "Si", "Si", "Ge", "Pd", "Pd", "Pd", "Bi", "Bi", "Bi", "Bi", "Pd", "Pd", "Bi", "Bi", "Bi", "Bi", "Pd", "Pd"], "cartesian_positions_angstrom": [[-1.453, 6.355, -16.051], [1.111, 3.956, -15.968], [0.579, 9.058, -15.08], [2.956, 6.558, -14.56], [0.336, 6.732, -13.443], [2.079, 4.192, -13.29], [-2.251, 5.721, -13.314], [-1.464, 7.719, -12.102], [1.623, 8.001, -11.852], [-0.165, 4.714, -12.084], [0.03, 2.347, -12.433], [0.191, 9.968, -11.761], [-1.854, 6.99, -9.782], [1.932, 6.887, -9.733], [-0.007, 5.473, -9.759], [0.059, 11.176, -9.719], [-1.908, 8.352, -7.826], [1.956, 8.306, -7.81], [0.01, 4.104, -7.816], [0.038, 9.744, -7.803], [-3.903, 5.561, -5.855], [0.005, 5.53, -5.885], [-1.938, 6.942, -5.884], [1.96, 6.921, -5.867], [-1.96, 8.317, -3.921], [-1.96, 2.772, -3.921], [0.0, 9.703, -3.921], [0.0, 4.158, -3.921], [0.0, 0.0, -1.96], [0.0, 5.545, -1.96], [-1.96, 6.931, -1.96], [1.96, 6.931, -1.96], [-1.96, 8.317, 0.0], [-1.96, 2.772, 0.0], [0.0, 9.703, 0.0], [0.0, 4.158, 0.0], [-3.921, 5.545, 1.96], [0.0, 5.545, 1.96], [-1.96, 6.931, 1.96], [1.96, 6.931, 1.96], [1.96, 2.772, 3.921], [-1.96, 2.772, 3.921], [0.0, 9.703, 3.921], [0.0, 4.158, 3.921], [-3.928, 5.537, 5.885], [-0.001, 5.554, 5.849], [-1.967, 6.936, 5.904], [1.959, 6.94, 5.888], [0.006, 4.144, 7.769], [-0.014, 9.706, 7.85], [1.954, 8.326, 7.853], [-1.962, 8.296, 7.898], [0.001, 5.596, 9.643], [-0.031, 11.079, 9.811], [1.956, 6.952, 9.822], [-1.984, 6.907, 9.892], [0.053, 3.974, 11.358], [-0.059, 9.702, 11.78], [1.928, 8.324, 11.814], [-1.905, 8.144, 12.003], [0.065, 5.57, 13.236], [0.135, 3.014, 13.706], [1.386, 7.435, 13.96], [-1.633, 6.971, 14.172], [3.591, 5.748, 14.068], [-1.702, 4.238, 15.391], [1.646, 3.624, 16.025], [0.429, 7.023, 16.592], [-2.286, 6.542, 17.15], [-0.371, 4.512, 17.855], [0.63, 9.714, 18.521], [-0.568, 1.856, 18.671], [-1.201, 6.843, 19.757], [1.45, 4.522, 20.053], [-1.354, 4.149, 20.566], [0.497, 2.059, 21.328]]}}, {"contact_face": "(001)", "contact_strains_percent": [5.2, -0.5], "area_angstrom2": 87.0, "formula": "Bi35Ge56Pd20Si56", "electron_barrier_eV": 0.76, "hole_barrier_eV": 0.28, "interface_energy_J_per_m2": 0.73, "k_mesh": [4, 2, 1], "largest_force_eV_per_angstrom": 0.119, "relaxation_settled": true, "thickest_mixed_layer_angstrom": 1.8, "contact_atoms": 55, "contact_atoms_over_3.6_angstrom_from_the_semiconductors": 36, "structure_from_the_learned_potential": {"lattice_angstrom": [[3.921, 5.545, 0.0], [-11.762, 5.545, 0.0], [-6.611, -0.85, 44.183]], "species": ["Bi", "Bi", "Bi", "Pd", "Pd", "Pd", "Pd", "Bi", "Bi", "Bi", "Pd", "Pd", "Bi", "Bi", "Bi", "Pd", "Si", "Si", "Ge", "Si", "Ge", "Ge", "Si", "Ge", "Si", "Ge", "Ge", "Si", "Ge", "Ge", "Si", "Si", "Si", "Si", "Ge", "Ge", "Ge", "Si", "Si", "Ge", "Si", "Si", "Ge", "Ge", "Si", "Si", "Ge", "Ge", "Si", "Si", "Si", "Si", "Ge", "Ge", "Ge", "Ge", "Si", "Si", "Si", "Si", "Ge", "Ge", "Ge", "Ge", "Si", "Si", "Si", "Si", "Ge", "Ge", "Ge", "Ge", "Si", "Si", "Si", "Si", "Ge", "Ge", "Ge", "Ge", "Si", "Si", "Si", "Si", "Ge", "Ge", "Ge", "Ge", "Si", "Si", "Si", "Si", "Ge", "Ge", "Ge", "Ge", "Si", "Si", "Si", "Si", "Ge", "Ge", "Ge", "Ge", "Ge", "Ge", "Ge", "Ge", "Si", "Si", "Si", "Si", "Si", "Si", "Ge", "Si", "Si", "Ge", "Ge", "Ge", "Ge", "Si", "Ge", "Ge", "Ge", "Si", "Si", "Pd", "Pd", "Bi", "Bi", "Bi", "Si", "Pd", "Pd", "Bi", "Bi", "Pd", "Pd", "Pd", "Bi", "Bi", "Bi", "Bi", "Bi", "Bi", "Bi", "Bi", "Bi", "Bi", "Bi", "Bi", "Pd", "Pd", "Pd", "Pd", "Pd", "Pd", "Bi", "Bi", "Bi", "Bi", "Bi", "Bi", "Bi", "Bi", "Bi"], "cartesian_positions_angstrom": [[-1.052, 1.177, -19.344], [-6.157, 8.646, -19.135], [-3.51, 4.887, -18.912], [-9.958, 5.893, -18.894], [-0.803, 4.023, -18.977], [-3.452, 7.8, -18.661], [0.354, 2.05, -17.241], [0.907, 5.43, -17.183], [-8.753, 7.202, -16.54], [-5.241, 7.216, -16.38], [-3.841, 4.788, -16.125], [-8.434, 4.419, -15.997], [-5.991, 3.025, -16.143], [-7.446, 10.417, -16.283], [-1.678, 3.12, -15.772], [1.098, 3.594, -15.082], [-3.896, 5.444, -13.856], [-7.956, 5.475, -13.938], [-1.898, 6.832, -13.87], [0.098, 5.384, -13.816], [-5.91, 6.76, -13.658], [-9.803, 7.098, -13.672], [0.043, 0.122, -13.694], [-1.973, 1.378, -13.628], [-1.94, 8.265, -11.896], [-7.847, 4.115, -11.906], [-3.912, 4.133, -11.824], [-5.895, 8.29, -11.82], [-7.802, 9.742, -11.785], [-0.002, 4.198, -11.718], [-1.946, 2.783, -11.71], [1.983, 2.86, -11.701], [-3.924, 5.536, -9.86], [-7.836, 5.5, -9.892], [-1.972, 6.95, -9.858], [-5.889, 6.915, -9.84], [-9.762, 6.94, -9.794], [-7.808, 11.108, -9.805], [-0.009, 5.574, -9.774], [-1.946, 1.387, -9.766], [-5.879, 8.3, -7.866], [-1.966, 8.316, -7.875], [-3.922, 4.164, -7.872], [-7.843, 4.156, -7.885], [-9.786, 8.32, -7.832], [-1.956, 2.78, -7.823], [-7.824, 9.706, -7.849], [0.007, 4.163, -7.831], [-7.839, 5.534, -5.901], [-3.921, 5.541, -5.895], [0.007, 0.0, -5.883], [-0.0, 5.55, -5.875], [-5.879, 6.929, -5.89], [-1.961, 6.937, -5.896], [-9.792, 6.93, -5.877], [-1.956, 1.385, -5.873], [-5.881, 8.317, -3.921], [-5.881, 2.772, -3.921], [1.96, 2.772, -3.921], [-1.96, 2.772, -3.921], [-7.841, 4.158, -3.921], [-3.921, 4.158, -3.921], [-7.841, 9.703, -3.921], [0.0, 4.158, -3.921], [-7.841, 5.545, -1.96], [-3.921, 5.545, -1.96], [0.0, 0.0, -1.96], [0.0, 5.545, -1.96], [-5.881, 6.931, -1.96], [-1.96, 6.931, -1.96], [-9.802, 6.931, -1.96], [-1.96, 1.386, -1.96], [-5.881, 8.317, 0.0], [-5.881, 2.772, 0.0], [1.96, 2.772, 0.0], [-1.96, 2.772, 0.0], [-7.841, 4.158, 0.0], [-3.921, 4.158, 0.0], [-7.841, 9.703, 0.0], [0.0, 4.158, 0.0], [-7.841, 5.545, 1.96], [-3.921, 5.545, 1.96], [0.0, 0.0, 1.96], [0.0, 5.545, 1.96], [-5.881, 6.931, 1.96], [-1.96, 6.931, 1.96], [-9.802, 6.931, 1.96], [-1.96, 1.386, 1.96], [-5.881, 8.317, 3.921], [-5.881, 2.772, 3.921], [1.96, 2.772, 3.921], [-1.96, 2.772, 3.921], [-7.841, 4.158, 3.921], [-3.921, 4.158, 3.921], [-7.841, 9.703, 3.921], [0.0, 4.158, 3.921], [-7.844, 5.562, 5.846], [-3.91, 5.531, 5.901], [-0.012, 0.01, 5.873], [-0.014, 5.534, 5.902], [-5.87, 6.92, 5.861], [-1.956, 6.939, 5.918], [-9.813, 6.944, 5.893], [-1.975, 1.392, 5.909], [-3.917, 4.147, 7.879], [-7.815, 4.144, 7.756], [-0.041, 4.171, 7.894], [-7.844, 9.707, 7.823], [-5.866, 8.33, 7.795], [-9.825, 8.341, 7.86], [-1.953, 8.285, 7.934], [-1.98, 2.739, 7.915], [-3.878, 5.564, 9.828], [-7.816, 5.596, 9.633], [-5.847, 6.908, 9.72], [-7.86, 11.104, 9.775], [-0.088, 5.54, 9.894], [-9.794, 6.916, 9.797], [-1.991, 7.054, 10.051], [-2.017, 1.337, 9.9], [-0.018, 3.945, 11.699], [-5.83, 8.405, 11.555], [-3.884, 4.135, 11.772], [-7.701, 4.085, 11.409], [-7.82, 9.68, 11.681], [-9.724, 8.231, 11.815], [-1.996, 2.565, 11.99], [-1.939, 8.24, 12.27], [-4.853, 4.779, 14.104], [-2.151, 5.756, 13.634], [0.357, 0.234, 13.912], [-4.809, 7.691, 13.949], [-4.182, 2.498, 13.986], [-9.297, 7.568, 14.005], [-2.121, 1.459, 14.112], [-7.631, 5.338, 13.927], [0.844, 4.262, 14.424], [-3.692, 3.057, 16.244], [2.82, 5.161, 16.348], [-6.254, 6.73, 16.196], [-6.31, 3.936, 16.883], [-8.877, 7.837, 16.927], [0.144, 5.951, 17.161], [-6.277, 9.615, 16.401], [-0.948, 2.494, 16.537], [-3.483, 5.838, 16.57], [-3.702, 3.156, 19.206], [-6.341, 6.797, 19.1], [2.864, 5.03, 19.215], [-2.61, 6.68, 19.748], [-9.179, 4.856, 19.668], [0.037, 2.972, 19.739], [-6.41, 4.005, 19.734], [-8.969, 7.735, 19.805], [0.187, 5.862, 19.94], [-4.89, 2.321, 21.825], [-7.536, 6.026, 21.83], [1.71, 4.179, 21.886], [-4.779, 5.215, 21.802], [-7.287, 8.892, 21.973], [-2.041, 1.543, 21.954], [-7.592, 3.207, 22.38], [1.597, 1.404, 22.544], [-1.023, 5.013, 22.461], [-4.701, 2.332, 24.645], [-7.577, 6.009, 24.682], [1.725, 4.135, 24.717]]}, "structure_relaxed_in_r2scan": {"lattice_angstrom": [[3.921, 5.545, 0.0], [-11.762, 5.545, 0.0], [-6.585, -0.901, 44.206]], "species": ["Bi", "Bi", "Bi", "Pd", "Pd", "Pd", "Pd", "Bi", "Bi", "Bi", "Pd", "Pd", "Bi", "Bi", "Bi", "Pd", "Si", "Si", "Ge", "Si", "Ge", "Ge", "Si", "Ge", "Si", "Ge", "Ge", "Si", "Ge", "Ge", "Si", "Si", "Si", "Si", "Ge", "Ge", "Ge", "Si", "Si", "Ge", "Si", "Si", "Ge", "Ge", "Si", "Si", "Ge", "Ge", "Si", "Si", "Si", "Si", "Ge", "Ge", "Ge", "Ge", "Si", "Si", "Si", "Si", "Ge", "Ge", "Ge", "Ge", "Si", "Si", "Si", "Si", "Ge", "Ge", "Ge", "Ge", "Si", "Si", "Si", "Si", "Ge", "Ge", "Ge", "Ge", "Si", "Si", "Si", "Si", "Ge", "Ge", "Ge", "Ge", "Si", "Si", "Si", "Si", "Ge", "Ge", "Ge", "Ge", "Si", "Si", "Si", "Si", "Ge", "Ge", "Ge", "Ge", "Ge", "Ge", "Ge", "Ge", "Si", "Si", "Si", "Si", "Si", "Si", "Ge", "Si", "Si", "Ge", "Ge", "Ge", "Ge", "Si", "Ge", "Ge", "Ge", "Si", "Si", "Pd", "Pd", "Bi", "Bi", "Bi", "Si", "Pd", "Pd", "Bi", "Bi", "Pd", "Pd", "Pd", "Bi", "Bi", "Bi", "Bi", "Bi", "Bi", "Bi", "Bi", "Bi", "Bi", "Bi", "Bi", "Pd", "Pd", "Pd", "Pd", "Pd", "Pd", "Bi", "Bi", "Bi", "Bi", "Bi", "Bi", "Bi", "Bi", "Bi"], "cartesian_positions_angstrom": [[-1.035, 1.1, -19.293], [-6.114, 8.61, -19.165], [-3.492, 4.883, -18.909], [-9.97, 5.902, -18.923], [-0.802, 4.003, -18.969], [-3.437, 7.83, -18.625], [0.394, 2.106, -17.21], [0.949, 5.158, -17.019], [-8.794, 7.162, -16.442], [-5.271, 7.187, -16.399], [-3.896, 4.782, -16.094], [-8.418, 4.394, -15.902], [-6.035, 3.025, -16.089], [-7.403, 10.378, -16.267], [-1.806, 3.054, -15.843], [0.719, 3.544, -14.806], [-3.904, 5.445, -13.832], [-7.913, 5.47, -13.86], [-1.964, 6.878, -13.812], [0.027, 5.506, -13.732], [-5.895, 6.772, -13.626], [-9.757, 7.029, -13.613], [0.056, 0.11, -13.689], [-1.962, 1.38, -13.63], [-1.936, 8.279, -11.833], [-7.833, 4.11, -11.842], [-3.911, 4.14, -11.802], [-5.89, 8.312, -11.791], [-7.798, 9.757, -11.77], [-0.011, 4.19, -11.714], [-1.952, 2.784, -11.702], [1.995, 2.879, -11.698], [-3.914, 5.539, -9.843], [-7.834, 5.522, -9.867], [-1.962, 6.943, -9.827], [-5.876, 6.916, -9.83], [-9.764, 6.952, -9.798], [-7.808, 11.118, -9.798], [-0.001, 5.569, -9.763], [-1.945, 1.386, -9.767], [-5.877, 8.307, -7.86], [-1.96, 8.322, -7.86], [-3.916, 4.164, -7.862], [-7.84, 4.16, -7.874], [-9.781, 8.325, -7.832], [-1.952, 2.779, -7.824], [-7.822, 9.715, -7.847], [0.011, 4.163, -7.824], [-7.839, 5.538, -5.896], [-3.919, 5.542, -5.891], [0.01, 0.002, -5.881], [0.002, 5.549, -5.873], [-5.878, 6.932, -5.888], [-1.959, 6.937, -5.89], [-9.791, 6.935, -5.878], [-1.954, 1.388, -5.873], [-5.881, 8.317, -3.921], [-5.881, 2.772, -3.921], [1.96, 2.772, -3.921], [-1.96, 2.772, -3.921], [-7.841, 4.158, -3.921], [-3.921, 4.158, -3.921], [-7.841, 9.703, -3.921], [0.0, 4.158, -3.921], [-7.841, 5.545, -1.96], [-3.921, 5.545, -1.96], [0.0, 0.0, -1.96], [0.0, 5.545, -1.96], [-5.881, 6.931, -1.96], [-1.96, 6.931, -1.96], [-9.802, 6.931, -1.96], [-1.96, 1.386, -1.96], [-5.881, 8.317, 0.0], [-5.881, 2.772, 0.0], [1.96, 2.772, 0.0], [-1.96, 2.772, 0.0], [-7.841, 4.158, 0.0], [-3.921, 4.158, 0.0], [-7.841, 9.703, 0.0], [0.0, 4.158, 0.0], [-7.841, 5.545, 1.96], [-3.921, 5.545, 1.96], [0.0, 0.0, 1.96], [0.0, 5.545, 1.96], [-5.881, 6.931, 1.96], [-1.96, 6.931, 1.96], [-9.802, 6.931, 1.96], [-1.96, 1.386, 1.96], [-5.881, 8.317, 3.921], [-5.881, 2.772, 3.921], [1.96, 2.772, 3.921], [-1.96, 2.772, 3.921], [-7.841, 4.158, 3.921], [-3.921, 4.158, 3.921], [-7.841, 9.703, 3.921], [0.0, 4.158, 3.921], [-7.838, 5.568, 5.835], [-3.906, 5.535, 5.894], [-0.006, 0.007, 5.87], [-0.005, 5.535, 5.896], [-5.866, 6.924, 5.856], [-1.949, 6.937, 5.912], [-9.811, 6.946, 5.89], [-1.967, 1.392, 5.904], [-3.908, 4.155, 7.868], [-7.804, 4.143, 7.731], [-0.035, 4.178, 7.888], [-7.838, 9.7, 7.816], [-5.858, 8.335, 7.783], [-9.82, 8.343, 7.86], [-1.94, 8.296, 7.914], [-1.971, 2.747, 7.901], [-3.871, 5.567, 9.828], [-7.795, 5.59, 9.6], [-5.836, 6.91, 9.695], [-7.845, 11.096, 9.756], [-0.064, 5.57, 9.873], [-9.781, 6.895, 9.779], [-1.983, 7.065, 10.023], [-1.987, 1.35, 9.877], [0.0, 3.946, 11.647], [-5.828, 8.412, 11.519], [-3.868, 4.124, 11.766], [-7.71, 4.078, 11.369], [-7.817, 9.688, 11.681], [-9.713, 8.245, 11.754], [-1.978, 2.582, 11.963], [-1.955, 8.236, 12.258], [-4.878, 4.761, 14.109], [-2.15, 5.743, 13.695], [0.332, 0.252, 13.913], [-4.806, 7.691, 13.918], [-4.224, 2.486, 14.02], [-9.268, 7.535, 13.932], [-2.133, 1.493, 14.091], [-7.641, 5.284, 13.891], [0.87, 4.206, 14.371], [-3.693, 3.066, 16.271], [2.746, 5.222, 16.311], [-6.338, 6.715, 16.107], [-6.286, 3.923, 16.963], [-8.92, 7.812, 16.941], [0.127, 5.962, 17.186], [-6.374, 9.625, 16.429], [-0.967, 2.53, 16.571], [-3.584, 5.862, 16.579], [-3.694, 3.188, 19.231], [-6.374, 6.793, 19.053], [2.829, 5.07, 19.173], [-2.625, 6.646, 19.772], [-9.198, 4.837, 19.682], [0.033, 2.96, 19.793], [-6.419, 4.024, 19.815], [-8.955, 7.765, 19.806], [0.2, 5.875, 19.963], [-4.893, 2.345, 21.769], [-7.543, 6.022, 21.802], [1.709, 4.148, 21.861], [-4.76, 5.272, 21.867], [-7.257, 8.911, 21.946], [-2.038, 1.545, 21.96], [-7.568, 3.185, 22.423], [1.637, 1.386, 22.626], [-1.01, 4.99, 22.451], [-4.726, 2.252, 24.592], [-7.549, 5.96, 24.685], [1.727, 4.132, 24.687]]}}], "notes_on_the_results": {"notes": ["in 1 of its 2 cells the two crystals have mixed, so the interface isn't abrupt: the barrier there is that of the mixed layer found, and not of the contact's own crystal and face, and the interface energy includes the heat of that reaction, as far as this thin cell and short search let it go", "the search could add or remove atoms at the chemical potentials given, as if from a reservoir, and the interface energy includes what that gained; had the two crystals been their only source, with pure elements left over, the same cells would give 0.74 J/m², or less if those elements reacted in turn"]}, "run_times": ["structure search with the learned potential PET-MAD, 4 runs (76 to 201 atoms): 411 to 1,074 s each on 16 vCPUs (AMD EPYC).", "r²SCAN relaxation in our DFT code, 2 runs (76 to 167 atoms): 246 to 388 s each on 16 vCPUs (AMD EPYC, Intel Xeon).", "r²SCAN single point in our DFT code (76 atoms): 463 s on 16 vCPUs (Intel Xeon).", "r²SCAN single point in our DFT code (167 atoms): 278 s on 16 vCPUs (AMD EPYC)."]}